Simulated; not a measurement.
{"formula": "Sn6SiO8", "space_group": "F-43m", "property": "vacancy", "of": {"defect": "Sn vacancy", "charge": 0}, "method": {"name": "r²SCAN supercell, relaxed in a fixed cell", "program": "dft", "known_error": "In 25 pure metals the vacancy's energy was 0.3 eV from the measured one on average and up to 1.1 eV off, and five vacancies other than O's in compounds with a gap were 0.2 to 1.1 eV too low; no alloy or metallic compound was checked, and of magnetic compounds only two oxides, whose O vacancies were 0.3 and 0.9 eV too high."}, "notes": ["Only the neutral defect was calculated, though in a crystal with a gap a charged one may cost less.", "The values leave out spin–orbit coupling.", "The remaining notes are on the crystal's structure and ground state.", "The gap in r²SCAN is typically 20 to 30% too narrow, by our tests."], "caution": "The crystal's structure or ground state is in some doubt; see the notes after the results.", "values": {"formation_energy_with_its_atom_put_in_its_element_eV": null, "element_as": null, "change_of_net_moment_muB": null}, "structure": {"cell": {"a": 10.358}, "sites": [["Sn", "24f", 0.2411, 0, 0], ["Si", "4c", 0.25, 0.25, 0.25], ["O", "16e", 0.1579, 0.1579, 0.1579], ["O", "16e", 0.8964, 0.8964, 0.8964]], "relaxed_in": "r²SCAN", "starting_structure": "a calculated one from the Open Quantum Materials Database"}, "ground_state": {"method": "r²SCAN", "program": "dft", "energy_above_hull_meV_per_atom": 54, "magnetic_order": "none"}, "notes_on_the_results": {"notes": ["Its energy isn't settled. The crystal itself has a lower form, into which the defect lets it relax. With the atom put back, the supercell of 60 atoms relaxes to 7 meV per atom under the crystal, or 0.43 eV in all. There Sn has moved furthest, by 0.49 Å, and to within 0.1 Å the space group is P1. In a supercell of 60 atoms that repeats every 10.4 Å, the calculation gave 2.88 eV for the vacancy, against grey Sn (space group Fd-3m). The vacancy is set against the supercell relaxed without it, which lies 0.43 eV under the undistorted crystal. The cell's net moment changed by 0.07 μB. A lone vacancy's energy in this crystal may be very different, so nothing here counts as a value. A learned potential (PET-OMat) finds the crystal itself ready to distort, as DFT does, so DFT started from the undistorted crystal. There was no general search for other minima, and one may be lower. Two further starting structures for DFT had a new bond between two of the vacancy's anions. One of those gave the lowest form, though those anions moved apart again. Its lead over the other forms may include the crystal's own gain.", "The remaining notes are on the crystal's structure and ground state.", "Another structure of this formula, a measured one (COD 9010609) in space group P6_3mc, lies 9 meV per atom below the crystal."]}, "run_times": {"this_property": ["The learned potential PET-OMat, relaxations of a supercell with a vacancy (59 atoms, 1 defect position): 2.7 min on 16 vCPUs (AMD EPYC).", "r²SCAN relaxation in a fixed cell, 6 runs (2×2×2 k-mesh): from 35 s (59 atoms, 7 steps) to 97 s (59 atoms, 17 steps) on 16 vCPUs (AMD EPYC), summing to 6.2 min.", "r²SCAN single point, 9 runs: from 29 s (59 atoms, 2×2×2 k-mesh, spin-polarised) to 3.1 min (59 atoms, 3×3×3 k-mesh, spin-polarised) on 16 vCPUs (AMD EPYC), summing to 9.8 min.", "r²SCAN single point, 2 runs (15 atoms): 9 s (32 k-points) and 11 s (108 k-points) on 4 vCPUs (AMD EPYC).", "Together these used 5.0 vCPU-hours.", "Its runs, timed or not, include those on the perfect crystal, but not any shared ones behind its element's energy."]}}